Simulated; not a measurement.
{"formula": "Ag2HgSiTeS3", "space_group": "Cm", "property": "dielectric response", "method": {"name": "r²SCAN perturbation theory for the field, and r²SCAN+rVV10 finite displacements for the vibrations, at 0 K", "program": "dft"}, "notes": ["In our tests on crystals that have gaps under 1.5 eV and no Pb or Bi, the electronic permittivity was up to 40% off.", "The indices and the reflectance, at normal incidence, hold well below the gap and above the vibrations, and the polarisability is by Clausius and Mossotti's relation. A single permittivity is a mean over directions, and the single index and the reflectance follow from the mean electronic permittivity. The principal indices are listed lowest first, and the birefringence is their spread.", "Tensors have x along a and y in the plane of a and b, and a Born tensor is that of the atom at its site's listed position, with a row for each direction of the field. An element's sites are numbered in the structure's order.", "The listed frequencies are harmonic, at Γ and transverse, with each degenerate set given once. Stability away from Γ wasn't calculated.", "The static permittivity is for a cell that keeps its shape, so it leaves out any part from a piezoelectric strain.", "The values leave out spin–orbit coupling.", "The remaining notes are on the crystal's structure and ground state.", "r²SCAN+rVV10 puts Cu's and Ag's filled d levels too high, so such a compound's gap is typically 0.6 to 1.1 eV too narrow, and can close."], "caution": "Some of these results are doubtful; see the notes after them.", "values": {"static_permittivity": 14.8, "electronic_permittivity": 7.83, "ionic_permittivity": 7.0, "refractive_index": 2.8, "principal_refractive_indices": [2.734, 2.737, 2.918], "birefringence": 0.184, "reflectance_below_the_gap": 0.224, "electronic_polarisability_Å3_per_formula_unit": 31.5, "static_permittivity_tensor": [[13.3, 0, 1.0], [0, 20.4, 0], [1.0, 0, 10.7]], "electronic_permittivity_tensor": [[8.51, 0, 0.08], [0, 7.49, 0], [0.08, 0, 7.48]], "born_charges_e": [{"site": "Ag", "mean": 1.09, "tensor": [[1.08, 0.1, -0.05], [-0.08, 0.97, 0.03], [0.07, 0.05, 1.22]]}, {"site": "Hg", "mean": 2.62, "tensor": [[3.06, 0, -0.21], [0, 2.98, 0], [0.02, 0, 1.81]]}, {"site": "Si", "mean": 2.92, "tensor": [[3.02, 0, 0.12], [0, 3.2, 0], [-0.37, 0, 2.53]]}, {"site": "Te", "mean": -1.23, "tensor": [[-1.84, 0, -0.38], [0, -0.59, 0], [-0.28, 0, -1.25]]}, {"site": "S1", "mean": -2.12, "tensor": [[-3.54, 0, 0.74], [0, -1.18, 0], [0.35, 0, -1.64]]}, {"site": "S2", "mean": -2.18, "tensor": [[-1.43, -0.28, -0.09], [0.04, -3.18, -0.6], [0.06, -0.37, -1.95]]}], "infrared_active_frequencies_cm-1": [16, 32, 45, 45, 66, 68, 103, 107, 139, 149, 172, 204, 221, 229, 248, 266, 271, 315, 414, 476, 512], "permittivity_that_each_adds": [2.02, 0.68, 0.52, 0.14, 0.09, 0.07, 0.94, 0.3, 0.59, 0.34, 0.1, 0.0, 0.16, 0.07, 0.02, 0.03, 0.06, 0.08, 0.25, 0.32, 0.2], "other_optical_frequencies_cm-1": [], "highest_polar_longitudinal_frequency_cm-1": 532}, "structure": {"cell": {"a": 8.231, "b": 7.89, "c": 7.065, "beta": 124.13}, "sites": [["Ag", "4b", 0, 0.2003, 0], ["Hg", "2a", 0.4474, 0, 0.4881], ["Si", "2a", 0.9356, 0, 0.4558], ["Te", "2a", 0.3026, 0, 0.7521], ["S", "2a", 0.8252, 0, 0.6646], ["S", "4b", 0.3562, 0.2822, 0.2413]], "relaxed_in": "r²SCAN+rVV10", "starting_structure": "a calculated one from the Open Quantum Materials Database"}, "ground_state": {"method": "r²SCAN+rVV10", "program": "dft", "energy_above_hull_meV_per_atom": 68, "magnetic_order": "none"}, "notes_on_the_results": {"notes": ["The least direct gap is only 0.75 eV in r²SCAN+rVV10, whose gaps are usually too narrow, so the electronic permittivity and the figures that grow with it may be too large. In our tests r²SCAN's ε∞ was 7% above measurement in GaAs, but 29% in Cu₂O, whose band edge has d states.", "Of the 7.00 that the ions add to the mean permittivity, 2.02 comes from the vibration at 16 cm⁻¹ (kinetic energy 55% Hg and 31% Ag), 0.94 from that at 103 cm⁻¹ (37% Ag, 37% Te and 16% S) and 0.68 from that at 32 cm⁻¹ (47% Hg and 37% Ag). The polar vibrations' mean frequency, weighted by what each adds and taken over inverse squares, is 28 cm⁻¹.", "The lowest optical vibration's kinetic energy is 55% Hg and 31% Ag, and the highest one's 63% Si and 37% S.", "The lowest frequency is too near zero to tell whether the crystal would distort, since for such a vibration a real one under 20 cm⁻¹ can't be told from an imaginary one."], "on_the_method": {"known_error": "In our tests against measurements, in r²SCAN, electronic permittivities over 5, in transition metals' compounds, were typically 16% too high (12 crystals), and static ones under 20 in those compounds were 13% off (10, mostly measured at room temperature)."}}, "run_times": {"this_property": ["r²SCAN+rVV10 finite-difference Γ-point phonons with their ground state, 2 runs (8 atoms): 2.5 min (200 k-points) and 10 min (768 k-points) on 16 vCPUs (AMD EPYC).", "r²SCAN DFPT permittivity and Born charges with their ground state (8 atoms, 200 k-points, 600-point k-mesh for the density and further k-points of its own for the field's response): 2.4 min on 16 vCPUs (AMD EPYC).", "Together these used 4.1 vCPU-hours."]}}